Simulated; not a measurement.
{"formula": "Ag3MoBr6Cl2", "space_group": "C2/m", "property": "electric field gradients and quadrupole couplings", "method": {"name": "r²SCAN+U+rVV10 (U = 2.7 eV on Mo)", "program": "dft", "known_error": "In our tests on 74 crystals, none a known magnet or with a U, 83 quadrupole couplings lay typically 10% from the measured ones, but small ones can be far off, and in four salts with nearly degenerate d orbitals Fe's Mössbauer splittings were mostly 1.6 to 3 times too large."}, "notes": ["The gradients are for atoms at rest. Vzz is the tensor's principal value of largest size. A coupling is the size of eQVzz/h, for the isotope's tabulated quadrupole moment Q (Stone, IAEA, INDC(NDS)-0833, 2021). A site's number counts its element's sites in the structure's order.", "The gradients are those of the magnetic state, whose order, uneven filling of the orbitals or slight distortion can give a site a gradient or an asymmetry that the structure's symmetry forbids. Where it makes a site's atoms differ, the largest is given. An NQR line leaves out the hyperfine field of that order, which would split it.", "The remaining notes are on the crystal's structure and ground state.", "r²SCAN+U+rVV10 can choose the wrong magnetic order, or give one to a crystal that really has none."], "caution": "The crystal's structure or ground state is in some doubt; see the notes after the results.", "structure": {"cell": {"a": 13.482, "b": 7.608, "c": 6.158, "beta": 99.06}, "sites": [["Ag", "2a", 0, 0, 0], ["Ag", "4f", 0.25, 0.25, 0.5], ["Mo", "2d", 0, 0.5, 0.5], ["Br", "4i", 0.363, 0, 0.7535], ["Br", "8j", 0.0957, 0.2543, 0.7471], ["Cl", "4i", 0.1614, 0, 0.261]], "relaxed_in": "r²SCAN+U+rVV10 (U = 2.7 eV on Mo)", "starting_structure": "a calculated one from the Alexandria database"}, "values": {"sites": {"Ag1": {"Vzz_1e21_V_per_m2": 3.3, "asymmetry": 0.55}, "Ag2": {"Vzz_1e21_V_per_m2": -2.35, "asymmetry": 0.56}, "Mo": {"Vzz_1e21_V_per_m2": 0.75, "asymmetry": 0.51, "isotope": "95Mo", "quadrupole_coupling_size_MHz": 0.398, "highest_NQR_line_MHz": 0.114}, "Br1": {"Vzz_1e21_V_per_m2": 9.25, "asymmetry": 0.28, "isotope": "79Br", "quadrupole_coupling_size_MHz": 69.1, "highest_NQR_line_MHz": 35.0}, "Br2": {"Vzz_1e21_V_per_m2": -29.2, "asymmetry": 0.32, "isotope": "79Br", "quadrupole_coupling_size_MHz": 218, "highest_NQR_line_MHz": 111}, "Cl": {"Vzz_1e21_V_per_m2": -15.9, "asymmetry": 0.57, "Vzz_axis": "at 84° to its shortest bond (to Ag)", "isotope": "35Cl", "quadrupole_coupling_size_MHz": 31.3, "highest_NQR_line_MHz": 16.5}}}, "ground_state": {"method": "r²SCAN+U+rVV10", "program": "dft", "energy_above_hull_meV_per_atom": 69, "magnetic_order": "ferromagnetic"}, "notes_on_the_results": {"notes": ["By Löwdin's projections, Cl's p orbital along the axis of Vzz holds 1.98 electrons, and the two across it 1.76 each on average. These counts move charge from anions to cations, so they compare only between sites with like neighbours, and to about 0.03 electron. In our tests such counts followed large changes of a gradient, but not always those of about 10%.", "At Ag1, Ag2, Mo, Br1 and Br2, a coarser mesh of k-points may change the gradient by up to a quarter, or by 0.04 × 10²¹ V/m² where it is small.", "The remaining notes are on the crystal's structure and ground state.", "The electrons with a U may settle in several states, and this is the lowest that a search found in this cell.", "The crystal comes out as a metal with its U, which suits insulators: a U favours moments, and an order of charges or orbitals that would open a gap can be missed."]}, "run_times": {"this_property": ["r²SCAN+U+rVV10 single point with electric field gradients, 2 runs (12 atoms, spin-polarised): 2.6 min (640 k-points) and 4.5 min (320 k-points) on 16 vCPUs (Intel Xeon).", "r²SCAN+U+rVV10 single point (12 atoms, 320 k-points, spin-polarised): 97 s on 16 vCPUs (Intel Xeon).", "Together these used 2.3 vCPU-hours."]}}